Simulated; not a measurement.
{"formula": "HgRh2Se4", "space_group": "Fd-3m", "property": "point defect", "of": {"defect": "Rh on Hg's site"}, "method": {"name": "r²SCAN supercell at one k-point, searched from several starting structures in PBEsol, corrected for its size, and set against HSE06's band edges", "program": "VASP 6.6.1, with our DFT code for the band edges and the permittivity, and pydefect 0.10.1 for the correction"}, "notes": ["Charges from +3 to −3 were calculated, in a supercell of 56 atoms whose images lie 10.7 Å apart. There, at one mean-value k-point, away from Γ, VASP relaxed 25 defect structures with PBEsol, and then, with r²SCAN, the best at each charge that the defect held. A relaxation stops, often at its first step in the second functional, once it is predicted to gain under 4 meV more in the first or 8 meV in the second, and that gain is counted. One that runs out of steps may have up to 50 meV left. The size correction (after Kumagai and Oba) uses a static permittivity of 19.0, from our DFT code's perturbation theory with r²SCAN. That functional gives this crystal a direct gap of only 0.50 eV, so the permittivity is a rough one, from a coarse k-mesh that avoids the points of high symmetry."], "caution": "Some of these results are doubtful; see the notes after them.", "values": {"host_band_gap_eV": 0.95, "stable_charges": [2, 1, 0, -1], "transition_levels": [{"charges": "+2/+1", "above_valence_band_eV": 0.2, "below_conduction_band_eV": 0.75}, {"charges": "+1/0", "above_valence_band_eV": 0.47, "below_conduction_band_eV": 0.48}, {"charges": "0/-1", "above_valence_band_eV": 0.75, "below_conduction_band_eV": 0.2}], "formation_energy_with_fermi_level_at_valence_band_top_eV": {"+2": 0.29, "+1": 0.49, "0": 0.96, "-1": 1.71, "-2": 3.08}, "formation_energy_with_fermi_level_in_mid_gap_eV": 0.96, "growth_for_these_energies": {"favours_the_defect": "most", "chemical_potentials_from_elements_at_0_K_eV": {"Rh": -0.38, "Hg": 0.0}, "in_equilibrium_with": ["elemental Hg", "solid RhHg₄ from OQMD"]}, "opposite_growth": {"chemical_potentials_from_elements_at_0_K_eV": {"Rh": -0.59, "Hg": 0.0}, "in_equilibrium_with": ["elemental Hg", "solid HgRh₄Se₈ (structure by analogy)", "solid HgSe from the Materials Project"], "adds_to_formation_energy_eV": 0.22}, "unpaired_electrons": {"+2": 1, "+1": null, "0": null, "-1": null}, "capture_of_a_carrier": {"charge_before": -1, "captures": "hole", "zero_phonon_line_eV": 0.75, "relaxation_energy_eV": 0.07, "mean_phonon_energy_meV": null, "huang_rhys_factor": null, "classical_barrier_to_nonradiative_capture_eV": null, "emission_peak_if_radiative_eV": 0.68, "emission_width_at_300_K_eV": 0.14}}, "structure": {"origin_choice": 2, "cell": {"a": 10.717}, "sites": [["Hg", "8a", 0.125, 0.125, 0.125], ["Rh", "16d", 0.5, 0.5, 0.5], ["Se", "32e", 0.268, 0.268, 0.268]], "relaxed_in": "r²SCAN", "starting_structure": "a calculated one, made by putting other elements into a structure from the Materials Project or the Crystallography Open Database and relaxing it with the learned potential PET-OMat"}, "ground_state": {"method": "r²SCAN", "program": "our DFT code", "energy_above_hull_meV_per_atom": 2, "magnetic_order": "none"}, "notes_on_the_results": {"notes": ["Aligned by the mean electrostatic potential, HSE06's valence-band top lies 0.28 eV below r²SCAN's, and its conduction-band bottom 0.26 eV above r²SCAN's, whose gap is 0.40 eV with the supercell's settings. These values leave out spin–orbit coupling, which narrows the ground state's gap by 0.09 eV. Unless it is said below, a deep level stays put while those edges move, so its depth changes by that edge's shift.", "At a charge of +1, it has 4 Se at 2.44 to 2.46 Å, where Hg had 4 Se at 2.65 Å. At a charge of 0, with three unpaired electrons and 50% of the atoms' spin on one Rh, it has 4 Se at 2.47 to 2.50 Å, where Hg had 4 Se at 2.65 Å. At a charge of +2, with one unpaired electron and 48% of the atoms' spin on one Rh, it has 4 Se at 2.45 Å, where Hg had 4 Se at 2.65 Å. At a charge of −1, with two unpaired electrons and 53% of the atoms' spin on one Rh, it has 4 Se at 2.48 Å, where Hg had 4 Se at 2.65 Å.", "These energies put the crystal 2 meV per atom above its competing phases of other formulas, which is within the functional's error, so it is taken as level with them, which narrows the chemical potentials' range or fixes them.", "At a charge of −1 the defect can capture a hole from the valence-band top, which frees 0.75 eV. The atoms then move, by 1.7 amu^½ Å in mass-weighted distance, and give 0.07 eV to phonons, so the emission peaks at 0.68 eV. They relax too little within the cell for the phonons' energy to be told from noise, but by a classical estimate the band is 0.14 eV wide at half its height at 300 K. As it came, that energy is 19 meV, for a Huang–Rhys factor of 3.7, which is only for information. The two states' parabolas cross 1.6 eV up, which is the classical barrier to capture without light. Any error in HSE06's gap passes into these energies. This isn't the light of a transition within Rh's own d or f shells, which wasn't calculated. With so little relaxation the barrier can't be told from noise either. In our tests in GaN, this method's emission peaks were 0.15 to 0.9 eV too low.", "Where Rh has a partly filled d or f shell, its levels are less sure, since r²SCAN misplaces such a shell. The spin isn't settled, since with two unpaired electrons the charge of +1 lies only about 0.05 eV higher than with none; and with one unpaired electron the charge of 0 lies only about 0.04 eV higher than with three; and with no unpaired electrons the charge of −1 lies only about 0.12 eV higher than with two. That near the valence-band top, and at so high a charge, (+2/+1) may not lie in the gap at all, given the error of the correction for the cell's size. Not every starting structure settled in the search for a distortion that traps an electron at a charge of +1, so a lower state at a charge of 0 may have been missed.", "These numbers aren't settled, and are only for information. With the Fermi level at the valence-band top, the formation energy came out at 0.90 eV at a charge of +3 and 4.03 eV at −3.", "At a charge of −2, where it isn't stable, the last carriers may be the band's own, which only so small a cell holds near the defect. The level (+2/+1) lies inside r²SCAN's own valence band, and would leave the gap if it moved with that edge to HSE06's. The level (0/−1) lies inside r²SCAN's own conduction band, and would leave the gap if it moved with that edge to HSE06's. Each charge's spin was chosen at a k-point that splits degenerate levels, and in PBEsol unless another came close there, so a higher one may be the true one. Only the nearest neighbours are listed, so longer bonds may be left out.", "The remaining notes are on the crystal's structure and ground state.", "In r²SCAN, a gap as narrow as this crystal's is often half the real one, or less."], "on_the_method": {"known_error": "This sort of defect wasn't checked systematically, but donors' levels deeper than 0.1 eV were 0.4 eV from measured ones on average, and anion vacancies' 0.6 eV; formation energies were 0.5 eV off for Schottky and Frenkel pairs, nearly all in halides, and a like calculation of neutral oxygen vacancies was 0.8 eV off."}}, "run_times": {"this_property": ["Our DFT code, r²SCAN single point (14 atoms, 3×3×3 k-mesh): 9 s on 4 vCPUs (Intel Xeon).", "Our DFT code, HSE06 single point with band energies (14 atoms, 4×4×4 k-mesh, bands at 2 k-points): 2.0 min on 16 vCPUs (Intel Xeon).", "Our DFT code, HSE06 single point (14 atoms, 4×4×4 k-mesh): 22 s on 16 vCPUs (AMD EPYC).", "Our DFT code, r²SCAN single point with band energies (14 atoms, 4×4×4 k-mesh, bands at 4 k-points): 17 s on 4 vCPUs (Intel Xeon).", "Our DFT code, r²SCAN DFPT permittivity and Born charges with their ground state (14 atoms, 3×3×3 k-mesh): 8.6 min on 4 vCPUs (Intel Xeon).", "Our DFT code, r²SCAN DFPT Γ-point phonons with their ground state (14 atoms, 3×3×3 k-mesh): 14 min on 16 vCPUs (Intel Xeon).", "pydefect, finite-size charge corrections, 32 runs: 2 to 3 s each on 4 vCPUs, summing to 68 s.", "Its runs, timed or not, include those on the perfect crystal, and any on an element, but not those behind its hull of competing phases."]}}